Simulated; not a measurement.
{"formula": "MgZn4Se5", "space_group": "P3m1", "property": "a calculation that gave no result", "of": {"calculation": "a search for hops corrected by DFT", "settings": {"ion": "Se", "by": "interstitial", "charge": 0, "directions": 1}}, "method": {"name": "a search for hops corrected by DFT, for the crystal as relaxed in r²SCAN", "program": "UPET 0.3.1, and the DFT code"}, "notes": ["The remaining notes are on the crystal's structure and ground state.", "The gap in r²SCAN is typically 20 to 30% too narrow, by our tests."], "structure": {"cell": {"a": 4.038, "c": 33.209}, "sites": [["Mg", "1a", 0, 0, 0], ["Mg", "1a", 0, 0, 0.2048], ["Zn", "1a", 0, 0, 0.4056], ["Zn", "1a", 0, 0, 0.6024], ["Zn", "1a", 0, 0, 0.7991], ["Zn", "1b", "1/3", "2/3", 0.1023], ["Zn", "1b", "1/3", "2/3", 0.3072], ["Zn", "1b", "1/3", "2/3", 0.504], ["Zn", "1b", "1/3", "2/3", 0.7008], ["Zn", "1b", "1/3", "2/3", 0.8974], ["Se", "1a", 0, 0, 0.1271], ["Se", "1a", 0, 0, 0.3315], ["Se", "1a", 0, 0, 0.5283], ["Se", "1a", 0, 0, 0.7251], ["Se", "1a", 0, 0, 0.9222], ["Se", "1b", "1/3", "2/3", 0.0285], ["Se", "1b", "1/3", "2/3", 0.2334], ["Se", "1b", "1/3", "2/3", 0.4299], ["Se", "1b", "1/3", "2/3", 0.6267], ["Se", "1b", "1/3", "2/3", 0.8234]], "relaxed_in": "r²SCAN", "starting_structure": "a calculated one from the Alexandria database"}, "ground_state": {"method": "r²SCAN", "program": "dft", "energy_above_hull_meV_per_atom": 14, "magnetic_order": "none"}, "notes_on_the_results": {"notes": ["No barrier is given for interstitial Se in a neutral cell, since what the learned potential takes for a saddle is, in DFT, lower than the place that it leads from, so the true saddle wasn't found. The search ran in the learned potential PET-MAD, in a supercell of 80 atoms that repeats every 8.1 Å, with the crystal's lattice held. The supercell is neutral, but its interstitial may pass charge to the crystal's bands, and a real one may be charged. As the potential relaxes it in this supercell, without DFT, the interstitial can rest in several forms. Form A is at (0.17, 0.34, 0.97), with 3 Mg at 2.51 to 2.84 Å, 1 Zn at 3.09 Å and 2 Se at 2.41 to 2.81 Å (1 atom of Mg has moved 1.2 Å). Form B, which is 0.03 eV higher, is at (0.18, 0.35, 0.17), with 3 Mg at 2.50 to 2.85 Å, 1 Zn at 3.09 Å and 2 Se at 2.42 to 2.80 Å (1 atom of Mg has moved 1.1 Å). Form C, which is 0.23 eV higher, is a pair of Se atoms 2.41 Å apart that share one Se5 site. Form D, which is 0.25 eV higher, is a pair of Se atoms 2.41 Å apart that share one Se1 site. Form E, which is 0.32 eV higher, is a pair of Se atoms 2.34 Å apart that share one Se1 site. Form F, which is 0.37 eV higher, is a pair of Se atoms 2.39 Å apart that share one Se6 site. Form G, which is 0.37 eV higher, is a pair of Se atoms 2.39 Å apart that share one Se7 site. Form H is 0.68 eV higher. In r²SCAN, form B is the lowest, and form A is 0.09 eV higher, form C is 0.13 eV higher, form E is 0.18 eV higher, form G is 0.38 eV higher and form D is 0.68 eV higher. Energies are counted from the interstitial's lowest form, and the potential's values, in the same supercell, are in brackets. Those values, all of the potential's other figures below and the lengths of the hops come from structures that the potential relaxed and DFT didn't. The potential's figures are counted from its own lowest form, which it puts 0.03 eV below the one that is lowest in r²SCAN. The interstitial's hops calculated in r²SCAN are one from form B to form E, in which 2 atoms move, but not in step, by 1.22 and 0.87 Å, with its saddle at 0.05 eV (0.32); one from form G to form G, of 1.21 Å along a, at 0.37 eV (0.49); one from form B to form G, in which 2 atoms move together, by 1.02 and 0.89 Å, at 0.56 eV (0.67). The potential's own energies, on structures that it relaxed and DFT didn't, give 0.67 eV in this supercell. Taken as they stand, DFT's give a path in the ab plane at 0.56 eV. That figure fails a check, so it may be far off, and doesn't count as a value. The potential's own figures are also in doubt, since the interstitial's forms shift against each other by 0.50 eV between supercells of 80 and 320 atoms. Within one search, any second potential only recalculates the energies, with no atom moved, and its figures aren't given here."]}, "run_times": {"this_calculation": ["The learned potential PET-MAD, relaxations and nudged elastic bands for an interstitial's hops, then single points of the smaller cell in PET-OMat (81 atoms, at least 10 paths, minima and saddles relaxed again with 321 atoms): 57 min on 16 vCPUs (AMD EPYC).", "The learned potential PET-MAD, finite-difference Hessian to precondition DFT's steps, 9 runs (81 atoms): 89 to 99 s each on 4 vCPUs (AMD EPYC), summing to 14 min.", "r²SCAN single point, 33 runs (81 atoms, 1 k-point, spin-polarised): 26 to 40 s each on 16 vCPUs (AMD EPYC), summing to 17 min.", "Together these used 21 vCPU-hours."]}}